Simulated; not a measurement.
{"step": "Al(C2H5)2(dmap)* → Al(C2H5)2* + dmap*", "abbreviations": {"dmap": "1-dimethylamino-2-propoxide, C5H12NO"}, "face": "NiAl(110)", "about": "Part of a network of reactions for the thermal atomic layer deposition of NiAl on itself. The slab was cut from the crystal at rev-vdW-DF2's lattice (a = 2.881 Å), and is 6.2 Å thick, with its lowest 50% of atoms held and Al and Ni outermost. In rev-vdW-DF2 it had the lowest surface energy of 8 endings of 5 low-index faces that aren't polar, each in its smallest cell, at chemical potentials midway between those of the film's equilibria with its two neighbouring solids. In rev-vdW-DF2's tests of this slab with Cl, CO and an adatom, a finer k-mesh than the energies' moved an energy of adsorption by up to 0.02 eV (1.2%), a wider cell (where the site was the same) by 0.01 eV (1.1%), and more held layers by 0.04 eV (2.9%), where the percentages are of those energies' mean size.", "method": "Plane-wave PAW DFT in our DFT code. rev-vdW-DF2 made the structures and vibrations, from starts that learned potentials proposed, and r²SCAN+rVV10, optB88-vdW and RPBE are single points on those structures. optB88-vdW is close kin to rev-vdW-DF2, so their agreement shows little, and RPBE has no dispersion, so it binds large fragments too weakly. A star marks what is adsorbed. Each fragment is alone in its cell on a clean face, where a film that grows is crowded and rough. Energies are electronic, with no zero-point energy unless they say so. The slab is Al56Ni56, with its lowest 56 atoms held, in a cell of 1.64 nm² by 25 Å, with a dipole correction. Its k-mesh is 2×2 shifted for structures and 3×3 for energies, which are extrapolated from a Gaussian smearing of 0.2 eV. Each energy had a search for lower electronic states. rev-vdW-DF2's also tested for a magnet, and the other methods have spin only where it found one. Wavenumbers are with the slab held still, so by the reduced mass the stretch of a bond to one of its atoms is too low, by up to about half where that atom is much the lighter. Reactants and products are each at their lowest found, and apart, from runs that aren't among those timed here. Free molecules and solids were relaxed in rev-vdW-DF2 too, in cells and meshes of their own, and each method has one cutoff for them and the slab. Atoms count as bonded within 1.22 times the sum of their covalent radii plus 0.1 Å, and hollows of different stacking aren't told apart.", "search": "The learned potential PET-MAD began 32 scans, and refined the lowest, which it also tried at 24 other places. Another learned potential climbed from 32 copies of the lowest tops. DFT tried 5 of the lowest paths, and a lower one may exist. Moves between sites and conformers are taken to be faster than the step. One calculator jumped between all these structures, which is the likely cause of any warning on its trajectory's energy.", "known_errors": ["Against 15 barriers of small molecules on Ru, Rh, Ir and NiAl, derived from measurements (three are those of functionals that match molecular beams, one of them RPBE), the mean absolute error was 0.41 eV (46% of the mean size) in rev-vdW-DF2, 0.50 (55%) in r²SCAN+rVV10, 0.35 (39%) in optB88-vdW and 0.16 (18%) in RPBE. On average rev-vdW-DF2 put the 7 from the gas 0.56 eV (77%) too low, the 5 splittings on the surface 0.29 eV (31%) too low and the 3 recombinations 0.28 eV (22%) too high. In rev-vdW-DF2, 29 differences between them of over 0.2 eV (0.87 on average) were 58% off, and 86% had the right sign. So rev-vdW-DF2 missed our pass mark (0.2 eV and 25%, with differences under 50% off and 85% right in sign). RPBE met it. Trends between faces are barely tested. No measured case had a halogen, a precursor or a large ligand, or was on Mo or a silicide.", "In all 26 whole reactions that were checked against tabulated enthalpies (of metal halides, carbonyls and RuO₄), all four methods put the way from the gaseous precursor to the film too far uphill, by a mean 1.6 to 1.9 eV a molecule (47% to 57% of the mean size). Their spread doesn't show this error, and how it's shared among the steps is unknown.", "A random 162 steps were searched again on PET-MAD alone, about three times as hard and from another seed. In rev-vdW-DF2 its top was over 0.1 eV lower (about 14% of a typical barrier) in 24, and that much higher in 11. Only 10 of the lower ones were converged saddles that lead to the products, and those were at most 0.5 eV lower.", "As a test of the program alone, VASP made r²SCAN+rVV10 single points on the same structures for 1099 steps of smaller fragments without spin. Its barriers differed from our DFT code's by a mean 0.004 eV (0.6% of their mean size), and by at most 0.03."], "outcome": "The top is a saddle that was converged on DFT's forces, with a negative curvature along its mode. DFT relaxations from its two sides gave the structures before and after it. Those could stop at 0.05 eV/Å, so either may be a shelf and no true minimum.", "top_above_the_reactants_eV": {"rev-vdW-DF2": 0.81, "r²SCAN+rVV10": 0.9, "optB88-vdW": 0.83, "RPBE": 0.55, "range": "0.35 eV, 45% of their mean size (0.09 eV without RPBE)"}, "top_above_the_free_molecule_eV": {"rev-vdW-DF2": -0.9, "r²SCAN+rVV10": -0.96, "optB88-vdW": -1.03, "RPBE": 0.81, "range": "1.84 eV, 199% of their mean size (0.13 eV without RPBE)", "signs": "differ, but only by RPBE's"}, "reaction_energy_eV": {"rev-vdW-DF2": 0.48, "r²SCAN+rVV10": 0.46, "optB88-vdW": 0.55, "RPBE": 0.23, "range": "0.32 eV, 74% of their mean size (0.09 eV without RPBE)", "signs": "agree"}, "rates": {"about": "By transition-state theory, at kT/h over the highest in free energy of the top and the two sides, with no tunnelling, diffusion or count of equivalent paths. Where two fragments meet, a constant is per site, and is to be multiplied by both coverages. The adsorbate's atoms vibrate harmonically on a rigid slab, with imaginary modes and those under 50 cm⁻¹ raised to that, which understates the entropy of what is loosely bound.", "°C": [200, 300, 400], "forward": {"rev-vdW-DF2_zero_point_change_to_the_top_eV": -0.01, "rev-vdW-DF2_prefactor_over_the_top_at_300_°C_per_s": "1.6e+13", "log10_rate_constant_per_s": {"rev-vdW-DF2": [4.7, 6.2, 7.3], "r²SCAN+rVV10": [3.7, 5.4, 6.6], "optB88-vdW": [4.5, 6.0, 7.1], "RPBE": [7.4, 8.4, 9.2], "range": [3.7, 3.0, 2.6], "range_without_RPBE": [1.0, 0.8, 0.7]}}, "backward": {"rev-vdW-DF2_zero_point_change_to_the_top_eV": 0.02, "rev-vdW-DF2_prefactor_over_the_top_at_300_°C_per_s": "3.2e+11", "log10_rate_constant_per_s": {"rev-vdW-DF2": [7.8, 8.4, 8.9], "r²SCAN+rVV10": [6.6, 7.5, 8.0], "optB88-vdW": [8.4, 8.9, 9.3], "RPBE": [7.8, 8.5, 8.9], "range": [1.8, 1.4, 1.3], "range_without_RPBE": [1.8, 1.4, 1.3]}}, "from_the_gas": {"about": "Of an ideal gas that is trapped at every collision, and then either leaves or takes this step, on 15 sites a nm².", "collisions_per_site_and_s_at_10_Pa": [5900.0, 5400.0, 4900.0], "log10_chance_per_collision": {"rev-vdW-DF2": [0.0, 0.0, -0.1], "r²SCAN+rVV10": [0.0, 0.0, 0.0], "optB88-vdW": [0.0, 0.0, 0.0], "RPBE": [-15.1, -13.4, -12.2], "range": [15.1, 13.4, 12.2], "range_without_RPBE": [0.0, 0.0, 0.1]}}}, "in_rev-vdW-DF2": {"apart": {"Al(C2H5)2(dmap)*": "Al to 1 Al and 1 Ni; O to 1 Al; N to 1 Al", "Al(C2H5)2*": "Al to 2 Al and 2 Ni", "dmap*": "O to 2 Al and 1 Ni; N to 1 Al"}, "along_the_path": {"before": {"eV_against_the_top_on_the_structures_mesh": -0.62, "parting_Al1–O22_Å": 1.92, "bonded": "Al to 2 Al and 1 Ni; O to 1 Al; N to 1 Al"}, "top": {"eV_against_the_top_on_the_structures_mesh": 0.0, "parting_Al1–O22_Å": 3.08, "bonded": "Al to 2 Al and 2 Ni; O to 1 Al; N to 1 Al"}, "after": {"eV_against_the_top_on_the_structures_mesh": -0.02, "parting_Al1–O22_Å": 3.62, "bonded": "Al to 2 Al and 2 Ni; O to 1 Al; N to 1 Al"}}, "at_the_top": {"bonds_to_the_slab_Å": {"Al1–Ni(s)": [2.47, 2.8], "Al1–Al(s)": [2.94, 3.03], "O22–Al(s)": [1.79], "N26–Al(s)": [2.2]}, "own_bonds_Å": {"Al1–C2": 2.02, "C2–C5": 1.54, "Al1–C9": 2.01, "C9–C12": 1.53, "C16–C20": 1.53, "C20–O22": 1.42, "C20–C23": 1.55, "C23–N26": 1.5, "N26–C27": 1.49, "N26–C31": 1.49}, "bader_charge_e": -0.43, "bader_charges_e": {"Al1": 1.92, "C2": -0.65, "C5": 0.03, "C9": -0.64, "C12": 0.03, "C16": 0.02, "C20": 0.54, "O22": -1.32, "C23": 0.26, "N26": -1.09, "C27": 0.28, "C31": 0.28}, "work_function_eV": {"clean": 4.87, "with_it": 4.16}, "d_band_centre_of_the_bonded_atoms_when_clean_eV": -1.54, "largest_move_of_a_slab_atom_Å": 0.33, "wavenumbers_cm-1": "55i 42 50 60 66 71 79 92 115 116 138 154 158 171 197 201 213 220 227 235 250 273 310 315 326 347 381 418 458 494 541 560 574 611 627 776 842 888 889 892 927 932 935 971 972 975 995 1045 1075 1086 1117 1148 1150 1157 1166 1209 1211 1218 1269 1316 1328 1346 1354 1357 1361 1379 1382 1387 1403 1417 1422 1430 1433 1436 1439 1444 1445 1448 1456 1462 2821 2875 2884 2897 2907 2909 2917 2918 2923 2931 2941 2950 2957 2972 2983 2987 2990 2998 3011 3024 3058 3060", "structure_Å": "Al1 0.00 0.00 2.05; C2 -1.57 0.68 3.12; H3 -1.59 1.78 3.08; H4 -2.50 0.36 2.62; C5 -1.58 0.17 4.57; H6 -1.68 -0.92 4.61; H7 -0.66 0.43 5.11; H8 -2.42 0.59 5.14; C9 1.31 -1.06 3.14; H10 1.66 -1.95 2.58; H11 0.73 -1.47 3.99; C12 2.52 -0.29 3.67; H13 3.22 -0.93 4.23; H14 3.11 0.16 2.84; H15 2.22 0.54 4.33; C16 0.81 3.20 4.42; H17 0.05 2.41 4.44; H18 1.78 2.75 4.68; H19 0.55 3.94 5.19; C20 0.84 3.86 3.04; H21 -0.16 4.31 2.87; O22 1.09 2.89 2.04; C23 1.81 5.06 2.98; H24 1.85 5.51 3.98; H25 1.41 5.82 2.28; N26 3.22 4.81 2.52; C27 3.83 3.60 3.13; H28 4.87 3.52 2.78; H29 3.28 2.71 2.82; H30 3.83 3.69 4.23; C31 4.02 5.99 2.96; H32 3.61 6.90 2.51; H33 3.99 6.06 4.06; H34 5.06 5.86 2.64; Al(s) 0.96 -1.97 -0.04; Al(s) -1.45 1.44 -0.08; Ni(s) -1.36 -1.07 -0.16; Ni(s) 0.88 0.50 -0.21; Al(s) 0.93 3.01 0.27; Al(s) 3.31 4.73 0.33"}}, "notes": ["Whatever has over nine atoms other than H is in a wider cell than the rest. Each energy is taken against its own cell's clean slab.", "In RPBE the reactant lies above the free molecule at this structure, so that method's rates here mean little.", "No barrier was sought between the gas and its adsorbed state."], "run_times": ["a search for a fragment's poses with the learned potential PET-MAD (146 atoms): 1,700 s on 16 vCPUs (Intel Xeon).", "a search for a step's saddles with the learned potential PET-MAD (146 atoms): 2,220 s on 16 vCPUs (AMD EPYC).", "rev-vdW-DF2 search for a saddle and its ends in our DFT code, with the learned potential PET-MAD choosing the steps, 3 runs (146 atoms): 671 to 16,694 s each on 16 vCPUs (AMD EPYC, Intel Xeon).", "rev-vdW-DF2 relaxation of a slab in our DFT code (112 atoms): 39 s on 16 vCPUs (AMD EPYC).", "rev-vdW-DF2 single point on a slab in our DFT code, with a search for lower electronic states, 3 runs (112 to 146 atoms): 30 to 429 s each on 16 vCPUs (AMD EPYC).", "r²SCAN+rVV10 single point on a slab in our DFT code, with a search for lower electronic states, 2 runs (112 to 146 atoms): 181 to 348 s each on 16 vCPUs (AMD EPYC).", "optB88-vdW single point on a slab in our DFT code, with a search for lower electronic states, 2 runs (112 to 146 atoms): 49 to 94 s each on 16 vCPUs (AMD EPYC).", "RPBE single point on a slab in our DFT code, with a search for lower electronic states, 2 runs (112 to 146 atoms): 39 to 226 s each on 16 vCPUs (AMD EPYC, Intel Xeon).", "searches for saddles and their ends with a learned potential, and not DFT (146 atoms): 13 s on one shared H100.", "rev-vdW-DF2 relaxation of a held top in our DFT code, with the learned potential PET-MAD choosing the steps (146 atoms): 178 s on 16 vCPUs (Intel Xeon).", "rev-vdW-DF2 force constants of an adsorbate by finite differences in our DFT code, 6 runs (146 atoms): 969 to 2,136 s each on 16 vCPUs (AMD EPYC, Intel Xeon)."]}